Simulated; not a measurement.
{"formula": "HgZnSe2", "space_group": "I-42d", "property": "point defect", "of": {"defect": "Ni on Zn's site"}, "method": {"name": "HSE06 supercell at one k-point, with the atoms held where r²SCAN+rVV10 left them after a search in PBEsol, and corrected for its size", "program": "VASP 6.6.1, with our DFT code for the band gap and the permittivities, and pydefect 0.10.1 for the correction", "known_error": "Twelve levels of V to Ni in five semiconductors, none an oxide or halide, lay 0.2 eV too near the valence band on average and up to 0.75."}, "notes": ["Where Ni has a partly filled d or f shell, its levels are less sure, since its structures and spins come from semilocal functionals, and a hybrid too can misplace such a shell.", "An electron that might trap itself beside it wasn't sought. Only the nearest neighbours are listed, so longer bonds may be left out."], "caution": "Some of these results are doubtful; see the notes after them.", "values": {"host_band_gap_eV": 1.0, "stable_charges": [0], "transition_levels": []}, "structure": {"cell": {"a": 5.914, "c": 11.631}, "sites": [["Hg", "4a", 0, 0, 0], ["Zn", "4b", 0, 0, 0.5], ["Se", "8d", 0.2815, 0.25, 0.125]], "relaxed_in": "r²SCAN+rVV10", "starting_structure": "a calculated one from the Alexandria database"}, "ground_state": {"method": "r²SCAN+rVV10", "program": "our DFT code", "energy_above_hull_meV_per_atom": 17, "magnetic_order": "none"}, "notes_on_the_results": {"notes": ["Charges from +2 to −2 were calculated, in a supercell of 48 atoms whose images lie 11.0 Å apart. There, at one mean-value k-point, away from Γ, VASP relaxed 24 defect structures with PBEsol, and then, with r²SCAN+rVV10, the best at each charge that the defect held. A relaxation stops, often at its first step in the second functional, once it is predicted to gain under 4 meV more in the first or 8 meV in the second, and that gain is counted. One that runs out of steps may have up to 50 meV left. The size correction (after Kumagai and Oba) uses a static permittivity of 14.5 to 17.3 by axis, from our DFT code's perturbation theory with r²SCAN. That functional gives this crystal a direct gap of only 0.48 eV, so the permittivity is a rough one, from a coarse k-mesh that avoids the points of high symmetry.", "VASP then ran HSE06 on three of the defect's structures and on the perfect cell, with the atoms held. Those are the states that were stable in r²SCAN or might become so, with any other spin that lay lowest in PBEsol but that neither of the two could hold, and the hybrid hasn't tested any other charge. The valence-band top is the perfect cell's highest level, moved by r²SCAN's step from its k-point to the true top, and the gap of 1.0 eV is HSE06's by our DFT code. These values leave out spin–orbit coupling, which narrows the ground state's gap by 0.08 eV.", "The defect is neutral at every Fermi level, with no level found in the gap. No positive state was found to be stable in the gap (though the crossing (+1/0) lies only 0.13 eV inside the valence band). No negative state was found to be stable in the gap (though the crossing (0/−1) lies only 0.45 eV inside the conduction band).", "Counting from the valence-band top, the study from r²SCAN+rVV10's energies, in the same gap, has (+1/0) at 0.22 eV.", "At a charge of 0, with two unpaired electrons and 85% of the atoms' spin on one Ni, it has 4 Se at 2.38 Å, where Zn had 4 Se at 2.44 Å.", "The remaining notes are on the crystal's structure and ground state.", "Only estimates put some other structures of this formula higher, so one may still be lower. They rest partly on a stored DFT result in our DFT code's r²SCAN, shifted by a fit to the scale of our DFT code's r²SCAN+rVV10, and partly on a structure that a learned potential relaxed, and DFT didn't.", "In r²SCAN+rVV10, a gap as narrow as this crystal's is often half the real one, or less."]}, "run_times": {"this_property": ["Our DFT code, r²SCAN single point, 2 runs (8 atoms): 8 s (75 k-points) and 15 s (200 k-points) on 4 vCPUs (AMD EPYC).", "Our DFT code, r²SCAN single point with band energies, 2 runs (8 atoms, 147 k-points): 8 s (bands at 3 k-points) and 23 s (bands at 70 k-points) on 4 vCPUs (AMD EPYC).", "Our DFT code, HSE06 single point (8 atoms, 75 k-points): 44 s on 16 vCPUs (Intel Xeon).", "Our DFT code, r²SCAN single point with band energies (8 atoms, 5×5×5 k-mesh, bands at 4 k-points): 14 s on 4 vCPUs (Intel Xeon).", "Our DFT code, r²SCAN DFPT permittivity and Born charges with their ground state (8 atoms, 75 k-points): 23 min on 4 vCPUs (Intel Xeon).", "Our DFT code, r²SCAN DFPT Γ-point phonons with their ground state (8 atoms, 75 k-points): 12 min on 16 vCPUs (Intel Xeon).", "pydefect, finite-size charge corrections, 25 runs: 2 to 5 s each on 4 vCPUs, summing to 63 s.", "Its runs, timed or not, include those on the perfect crystal, and the semilocal search for the defect's structures."]}}